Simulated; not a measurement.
{"formula": "LaSi3N5", "space_group": "P2_12_12_1", "property": "dielectric response", "method": {"name": "r²SCAN perturbation theory, at 0 K", "program": "dft", "known_error": "In our tests against measurements, in r²SCAN, electronic permittivities of main-group and closed-shell compounds were typically 4% too high (65 crystals), and static ones under 20 were 4% off (85, mostly measured at room temperature)."}, "notes": ["The indices and the reflectance, at normal incidence, hold well below the gap and above the vibrations, and the polarisability is by Clausius and Mossotti's relation. A single permittivity is a mean over directions, and the single index and the reflectance follow from the mean electronic permittivity. The principal indices are listed lowest first, and the birefringence is their spread.", "Tensors have x along a and y in the plane of a and b, and a Born tensor is that of the atom at its site's listed position, with a row for each direction of the field. An element's sites are numbered in the structure's order.", "The listed frequencies are harmonic, at Γ and transverse, with each degenerate set given once. Stability away from Γ wasn't calculated.", "The static permittivity is for a cell that keeps its shape, so it leaves out any part from a piezoelectric strain.", "The remaining notes are on the crystal's structure and ground state.", "The gap in r²SCAN is typically 20 to 30% too narrow, by our tests."], "caution": "Some of these results are doubtful; see the notes after them.", "structure": {"cell": {"a": 4.813, "b": 7.849, "c": 11.308}, "sites": [["La", "4a", 0.0033, 0.0592, 0.1686], ["Si", "4a", 0.0092, 0.1624, 0.8404], ["Si", "4a", 0.0194, 0.2935, 0.5834], ["Si", "4a", 0.0184, 0.4676, 0.0414], ["N", "4a", 0.0387, 0.3421, 0.9218], ["N", "4a", 0.158, 0.2071, 0.7068], ["N", "4a", 0.1673, 0.3896, 0.1667], ["N", "4a", 0.1793, 0.9826, 0.9081], ["N", "4a", 0.1963, 0.6517, 0.9924]], "relaxed_in": "r²SCAN", "starting_structure": "a calculated one from the Materials Project"}, "values": {"static_permittivity": 14.5, "electronic_permittivity": 4.98, "ionic_permittivity": 9.49, "refractive_index": 2.23, "principal_refractive_indices": [2.223, 2.233, 2.238], "birefringence": 0.014, "reflectance_below_the_gap": 0.145, "electronic_polarisability_Å3_per_formula_unit": 14.5, "static_permittivity_tensor": [[15.6, 0, 0], [0, 14.4, 0], [0, 0, 13.4]], "electronic_permittivity_tensor": [[5.01, 0, 0], [0, 4.99, 0], [0, 0, 4.94]], "born_charges_e": [{"site": "La", "mean": 4.08, "tensor": [[4.25, -0.13, -0.05], [-0.15, 4.08, -0.6], [-0.14, -0.56, 3.93]]}, {"site": "Si1", "mean": 3.2, "tensor": [[3.18, 0.1, -0.25], [0.17, 3.29, 0.03], [-0.14, -0.06, 3.12]]}, {"site": "Si2", "mean": 3.35, "tensor": [[3.32, 0.03, 0.28], [0.08, 3.49, -0.03], [0.29, -0.25, 3.24]]}, {"site": "Si3", "mean": 3.24, "tensor": [[3.07, -0.06, -0.18], [-0.01, 3.04, 0.05], [-0.08, 0.11, 3.6]]}, {"site": "N1", "mean": -2.89, "tensor": [[-2.74, -0.12, 0.22], [-0.21, -2.94, -0.78], [0.13, -0.74, -3.0]]}, {"site": "N2", "mean": -2.71, "tensor": [[-2.32, 0.19, -0.02], [0.18, -2.51, 0.23], [-0.1, 0.46, -3.3]]}, {"site": "N3", "mean": -2.86, "tensor": [[-2.96, 0.42, -0.11], [0.45, -2.72, -0.18], [-0.03, -0.23, -2.9]]}, {"site": "N4", "mean": -2.75, "tensor": [[-3.05, -0.26, -0.26], [-0.27, -2.91, 0.16], [-0.35, 0.2, -2.29]]}, {"site": "N5", "mean": -2.66, "tensor": [[-2.75, -0.02, -0.48], [0, -2.82, 0.38], [-0.52, 0.15, -2.39]]}], "infrared_active_frequencies_cm-1": [100, 100, 117, 119, 123, 127, 138, 139, 149, 166, 194, 201, 216, 223, 252, 266, 270, 278, 288, 310, 320, 334, 358, 361, 362, 386, 386, 406, 412, 412, 422, 430, 431, 443, 454, 461, 465, 490, 501, 504, 511, 518, 540, 571, 577, 592, 609, 619, 654, 662, 669, 698, 708, 717, 758, 760, 764, 768, 790, 825, 841, 852, 854, 872, 885, 903, 931, 938, 938, 982, 1002, 1015, 1029, 1041, 1102, 1143, 1178, 1195], "permittivity_that_each_adds": [0.0, 0.09, 0.99, 0.11, 0.11, 0.45, 1.38, 0.9, 0.13, 0.35, 0.48, 0.11, 0.27, 0.07, 0.04, 0.24, 0.01, 0.04, 0.01, 0.02, 0.0, 0.1, 0.0, 0.01, 0.08, 0.01, 0.1, 0.0, 0.46, 0.02, 0.02, 0.02, 0.03, 0.04, 0.07, 0.0, 0.05, 0.07, 0.35, 0.17, 0.04, 0.09, 0.0, 0.01, 0.1, 0.03, 0.01, 0.0, 0.0, 0.01, 0.03, 0.07, 0.01, 0.09, 0.02, 0.2, 0.15, 0.05, 0.01, 0.04, 0.33, 0.27, 0.01, 0.07, 0.01, 0.0, 0.04, 0.07, 0.0, 0.07, 0.0, 0.02, 0.0, 0.16, 0.0, 0.0, 0.03, 0.04], "other_optical_frequencies_cm-1": [86, 94, 107, 157, 255, 265, 273, 285, 300, 343, 394, 413, 451, 482, 504, 549, 560, 651, 697, 763, 793, 838, 900, 904, 987, 1049, 1138], "highest_polar_longitudinal_frequency_cm-1": 1218}, "ground_state": {"method": "r²SCAN", "program": "dft", "energy_above_hull_meV_per_atom": 0, "magnetic_order": "none"}, "notes_on_the_results": {"notes": ["The k-mesh may be coarse for the vibrations. It wasn't refined further, since a small error in their forces would change the static permittivity by under 4%.", "Of the 9.49 that the ions add to the mean permittivity, 1.38 comes from the vibration at 138 cm⁻¹ (kinetic energy 47% La, 30% N and 23% Si), 0.99 from that at 117 cm⁻¹ (55% La, 33% N and 12% Si) and 0.90 from that at 139 cm⁻¹ (45% N, 32% La and 23% Si). The polar vibrations' mean frequency, weighted by what each adds and taken over inverse squares, is 180 cm⁻¹.", "The lowest optical vibration's kinetic energy is 75% La, 13% N and 12% Si, and the highest one's 81% N and 19% Si."]}, "run_times": {"this_property": ["r²SCAN DFPT Γ-point phonons, permittivity and Born charges with their ground state (36 atoms, 24 k-points, further k-points of its own for the field's response): 2.1 min on 16 vCPUs (AMD EPYC)."]}}